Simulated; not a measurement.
{"formula": "Nb2Co", "space_group": "I4/mcm", "property": "orbital make-up of the electronic states", "method": {"name": "r²SCAN, with Löwdin's projections of the states", "program": "our DFT code", "known_error": "In our tests on 61 crystals, our DFT code and VASP agreed within 0.05 eV on a centre and 1 point on a share nine times in ten, but another choice of orbitals often changes a share by 10 to 60% of itself, and typically moves a centre by 0.1 eV, or by 0.3 for an early metal's d and 0.7 for a metal's p."}, "notes": ["Our DFT code projects the states on free atoms' orbitals, made orthogonal by Löwdin's method, and our own script averages over energy, so counts and shares are approximate.", "A shell's centre is the mean energy of the middle 80% of its filled states, over all its element's atoms, and its marks are the means around their 10% and 90% points. Its count includes its share of the bonds, so a formally empty shell has one too.", "Energies are from the Fermi level, and states are counted down to −12 eV, or −17 for Nb 4d. A shell may have gaps between its marks, so its centre is a mean and needn't be a level. Weight in a distant band can pull a mark far out, and the centre too.", "Densities of states are of both spins, and are converged to about 5%, except beside narrow peaks and in dips. Those at the Fermi level are averaged over about 0.1 eV, so beside a steep edge they take in its tail.", "The rest of the states lies in shells that aren't named, such as most elements' outer s, or in no orbital, as between the atoms. Most metals' empty p shells aren't projected on, so their neighbours' counts and shares take in part of that weight."], "values": {"filled_shells": {"Nb 4d": {"electrons_per_atom": 4.3, "centre_eV": -2.16, "lower_mark_eV": -4.1, "upper_mark_eV": -0.5}, "Co 3d": {"electrons_per_atom": 7.8, "centre_eV": -2.13, "lower_mark_eV": -3.6, "upper_mark_eV": -0.7}}, "states_at_the_fermi_level_per_eV_per_atom": 0.83, "mean_states_per_eV_per_atom_in_ranges_from_the_fermi_level": {"−1.5 to 0 eV": 1.29, "−0.3 to 0 eV": 1.0, "0 to 0.3 eV": 0.85, "0 to 1.5 eV": 0.94}, "shares_at_the_fermi_level_percent": {"Nb 4d": 66, "Co 3d": 21, "the rest": 13}, "states_at_the_fermi_level_per_eV_per_atom_of_its_element": {"Nb 4d": 0.81, "Co 3d": 0.52}}, "structure": {"cell": {"a": 6.078, "c": 5.002}, "sites": [["Nb", "8h", 0.1603, 0.6603, 0], ["Co", "4a", 0, 0, 0.25]], "relaxed_in": "r²SCAN", "starting_structure": "a calculated one, made by putting other elements into a structure from the Materials Project or the Crystallography Open Database and relaxing it with the learned potential PET-OMat"}, "ground_state": {"method": "r²SCAN", "program": "our DFT code", "energy_above_hull_meV_per_atom": 0, "magnetic_order": "none"}, "notes_on_the_results": {"notes": ["Within 1.5 eV of the Fermi level the density of states, per eV and atom and averaged over about 0.1 eV, is highest (1.64) at −0.75 eV. Within 1.5 eV of the Fermi level it is lowest (0.77) at +1.45 eV."]}, "run_times": {"this_property": ["Our DFT code, r²SCAN single point with density of states (6 atoms, 9×9×9 k-mesh, 17×17×17 k-mesh for the density of states): 10 s on 16 vCPUs (AMD EPYC)."]}}